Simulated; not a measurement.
{"formula": "V2Te2O9", "space_group": "P2_1/c", "property": "doping limits", "method": {"name": "r²SCAN supercells of the charged native defects, at one k-point, corrected for their size, and set against HSE06's band edges", "program": "VASP 6.6.1, with our DFT code for the band edges and the permittivity, and pydefect 0.10.1 for the correction", "known_error": "Where two crystals' limits differed by 0.75 eV or more, the one with the lower value had reached the higher measured carrier density in 26 of 26 p-type pairs, mostly against three oxides, and 36 of 47 n-type ones, and in wide gaps the limits can be too hopeful by 0.7 eV or more."}, "notes": ["A limit is the Fermi level at which the first of these native defects costs nothing, and says nothing of whether a dopant dissolves or is shallow.", "The remaining notes are on the crystal's structure and ground state.", "In our tests on thirteen oxides of pentavalent V, the gap in r²SCAN was from 13% narrower than the measured one to 30% wider, and more often wider."], "caution": "Some of these results are doubtful; see the notes after them.", "structure": {"cell": {"a": 7.23, "b": 9.583, "c": 10.112, "beta": 93.96}, "sites": [["V", "4e", -0.0012, 0.249, 0.0397], ["V", "4e", 0.2915, 0.537, 0.2645], ["Te", "4e", 0.1377, 0.0205, 0.2881], ["Te", "4e", 0.4565, 0.2207, 0.5623], ["O", "4e", 0.0727, 0.6378, 0.57], ["O", "4e", 0.0611, 0.6394, 0.3058], ["O", "4e", 0.0951, 0.0601, 0.6739], ["O", "4e", 0.1695, 0.1512, 0.4292], ["O", "4e", 0.1906, 0.6417, 0.9498], ["O", "4e", 0.2435, 0.1963, 0.125], ["O", "4e", 0.3472, 0.0422, 0.8983], ["O", "4e", 0.4081, 0.7024, 0.2802], ["O", "4e", 0.4452, 0.0418, 0.6433]], "relaxed_in": "r²SCAN", "starting_structure": "a measured one from the Crystallography Open Database"}, "values": {"host_band_gap_eV": 3.23, "p_type_limit_above_valence_band_eV": null, "n_type_limit_below_conduction_band_eV": 0.17, "growth_for_these_limits": "the best for each doping", "are_only_lower_bounds": true}, "ground_state": {"method": "r²SCAN", "program": "our DFT code", "energy_above_hull_meV_per_atom": 0, "magnetic_order": "none"}, "notes_on_the_results": {"notes": ["The limits are from vacancies of V, Te and O; the vacancies of whole TeO₄ and TeO₃ ions; interstitial V, Te and O; the antisites O on V, O on Te, V on O, V on Te, Te on O and Te on V. Of the sites of O, only three were calculated. Net charges are in brackets, with any spin. With its electrons paired, each is taken at its usual charges, or, if it has none, at growing charges of both signs, up to one that is too great for it, and beyond 4 only as far as its ions' full charges lead. Unpaired electrons are tried where one of those states has a level for them. A listed state needn't be the defect's stable one anywhere in the gap, and at a high charge may include carriers that the host traps beside it. No molecular ion was calculated as an interstitial. The supercell has 104 atoms, and its images lie 12.0 Å apart. There, at one mean-value k-point, away from Γ, VASP relaxed 151 defect structures with PBEsol, and then, with r²SCAN, each defect's best at each charge that it held. A relaxation stops, often at its first step in the second functional, once it is predicted to gain under 4 meV more in the first or 8 meV in the second, and that gain is counted. One that runs out of steps may have up to 50 meV left. The size correction (after Kumagai and Oba) uses a static permittivity of 14 to 22 by axis.", "Aligned by the mean electrostatic potential, HSE06's valence-band top lies 0.51 eV below r²SCAN's, and its conduction-band bottom 0.56 eV above r²SCAN's, whose gap is 2.16 eV with the supercell's settings. These values leave out spin–orbit coupling, which hardly changes the ground state's gap. HSE06 can make a gap this wide too narrow, and both limits too hopeful. In our tests the limits were up to 0.7 eV too hopeful in main-group oxides and nitrides, and the gaps fell shortest in salts, while those of titanates and a tantalate were about right. The chemical potentials are bounded by the crystal's competing phases, calculated in our DFT code with r²SCAN at 0 K, and by O₂ at 1000 K and 1 bar, with free energies from CODATA and the NIST-JANAF tables. Any lower form of its own formula is ignored.", "p-type limit: not settled, since the atoms didn't settle around one form of V on O (7+), which might pin first. The structures that did settle put it at 1.63 eV or more, counted from the valence-band top into the gap. With the Fermi level at that value, the O vacancy (2+) costs nothing. This is with chemical potentials, counted from the elements at 0 K, of −5.94 eV for V, −0.98 eV for Te and −1.10 eV for O, in equilibrium with O₂ gas at 1000 K and 1 bar and solid TeO₂ from our own calculations.", "In that growth, with the Fermi level at the valence-band top, the formation energies, in the order in which the donors would pin it, are −3.27 eV for the O vacancy (2+), −6.91 eV for interstitial V (5+), −5.41 eV for interstitial V (4+, spin 1/2), −7.79 eV for Te on O (6+), −1.30 eV for Te on V (+), −6.34 eV for Te on O (5+, spin 1/2), −5.04 eV for interstitial Te (4+), −7.72 eV for V on O (7+), −4.40 eV for the TeO₄ vacancy (4+), −6.56 eV for interstitial Te (6+), −6.42 eV for V on O (6+, spin 1/2), −3.16 eV for interstitial Te (3+, spin 1/2), −5.12 eV for interstitial Te (5+, spin 1/2), −4.04 eV for Te on O (4+), −4.66 eV for V on O (5+, spin 1), −3.05 eV for V on O (4+, spin 3/2), −0.68 eV for V on O (3+, spin 1), −0.10 eV for V on Te (+), 0.29 eV for the TeO₃ vacancy (2+), 0.67 eV for Te on O (2+), 2.14 eV for V on O (2+, spin 1/2), 1.60 eV for the TeO₃ vacancy (+, spin 1/2), 4.88 eV for O on V (3+), 5.01 eV for O on Te (2+), 4.48 eV for V on O (+), 5.58 eV for O on Te (+, spin 1/2) and 5.85 eV for O on V (+). For O on V (2+), O on Te (4+) and O on Te (3+) there is only a rough estimate from PBEsol, by which each would pin the Fermi level later. Around the O vacancy (2+), one O atom nearby moves 2.2 Å, into the empty site (so that the vacancy is then on that atom's site), and then has 1 V at 1.64 Å.", "n-type limit: 0.17 eV, counted from the conduction-band bottom into the gap. With the Fermi level there, the Te vacancy (4−) costs nothing. By HSE06's edges that is too near the edge to tell whether n-type doping is hindered. This is in the growth that favours n-type doping most, with chemical potentials, counted from the elements at 0 K, of −5.35 eV for V, −0.51 eV for Te and −1.33 eV for O, in equilibrium with solid TeO₂ from our own calculations and solid VO(TeO₃) from the Materials Project. The limit depends on how stable solid TeO₂ really is, for which only a predicted structure was used.", "In that growth, with the Fermi level at the conduction-band bottom, the formation energies, in the order in which the acceptors would pin it, are −0.66 eV for the Te vacancy (4−), −0.03 eV for the V vacancy (5−), 1.43 eV for the V vacancy (4−, spin 1/2), 0.36 eV for Te on V (−), 0.90 eV for interstitial O (2−), 2.45 eV for O on V (5−), 2.30 eV for O on Te (4−), 2.96 eV for O on V (4−, spin 1/2), 2.85 eV for O on Te (3−, spin 1/2), 4.01 eV for O on V (3−), 4.08 eV for O on Te (2−), 4.33 eV for O on V (2−, spin 1/2), 2.57 eV for interstitial O (−, spin 1/2), 5.41 eV for O on Te (−, spin 1/2) and 6.16 eV for O on V (−). Around the Te vacancy (4−), its 3 nearest O (at first 1.88 to 1.95 Å away) move by 0.3 to 0.6 Å outwards.", "Te on O (3+), Te on O (+), O on V (7−), O on V (6−), O on Te (6−), O on Te (5−), V on O (−), Te on O (2−) and Te on O (−) are left out, since each doesn't hold that charge here, and gives electrons to the conduction band or to distant atoms. Whether a defect holds a charge was tested only in PBEsol or r²SCAN, so a state that is left out might be held with the Fermi level between r²SCAN's band edge and HSE06's. The n-type limit lies beyond r²SCAN's own band edge, so such a state could pin the Fermi level sooner. One of the runs for O on V (5−) gave no usable energy, so a cheaper form may have been missed. A hole or an electron in a wide orbital that is made of a band's own states is taken to move with that band's edge from r²SCAN to HSE06. The formation energies above include that change, which is 0.56 eV for V on O (2+, spin 1/2).", "A self-trapped electron in the perfect crystal, which isn't counted here, costs nothing with the Fermi level 0.60 eV below the conduction-band bottom, so by this method it pins the Fermi level there first."]}, "run_times": {"this_property": ["Our DFT code, r²SCAN single point (52 atoms, 16 k-points): 13 s on 16 vCPUs (AMD EPYC).", "Our DFT code, HSE06 single point with band energies (52 atoms, 16 k-points, bands at 3 k-points): 6.9 min on 32 vCPUs (AMD EPYC).", "Our DFT code, r²SCAN single point with band energies (52 atoms, 36 k-points, bands at 4 k-points): 22 s on 16 vCPUs (AMD EPYC).", "Our DFT code, r²SCAN DFPT Γ-point phonons, permittivity and Born charges with their ground state (52 atoms, 24 k-points, further k-points of its own for the field's response): 5.8 min on 16 vCPUs (AMD EPYC).", "pydefect, finite-size charge corrections, 198 runs: 2 to 4 s each on 4 vCPUs, summing to 7.5 min.", "Its runs, timed or not, include those on the perfect crystal, and any on an element, but not those behind its hull of competing phases."]}}